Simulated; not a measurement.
{"reaction": "[Cu(H₂O)₆]²⁺ + C₂H₂N₃⁻ ⇌ [Cu(C₂H₂N₃)(H₂O)₅]⁺ + H₂O", "what": "Binding of C₂H₂N₃⁻, to give Cu(II) with 1 × 1,2,4-triazole, at a net charge of +1", "ligand": {"name": "1,2,4-triazole", "as_a_neutral_molecule": "C₂H₃N₃", "SMILES_without_its_movable_protons,_and_with_its_donors_numbered": "c1[n:3]c[n-:1][n:2]1"}, "about": "An equilibrium in water at 25 °C and infinite dilution, of the sort that decides what wet etches, cleans and polishes dissolve and keep in solution. A complex here has one central atom, and is given in its lowest form found, with whatever number of bound waters that has. Ions and ligands are crossed to fill series, so many of these species would really precipitate, polymerise or react further, or form too slowly to be seen, and none of that is considered.", "series": ["Binding of C₂H₂N₃⁻, to give M(II) with 1 × 1,2,4-triazole, at a net charge of +1", "Binding of L, with a charge of −1, to give Cu(II) with 1 × L, at a net charge of +1", "Binding of C₂H₂N₃⁻, to give Cu(II) with n × 1,2,4-triazole, at a net charge of +2 − n"], "method": {"solvent": "There are two models of the water, both inside a continuum. The fuller one gives each solute 12 explicit outer waters, beyond any that are bound to its centre. The other has no outer waters. The continuum has no hydrogen bonds, and hydrates small or highly charged ions too weakly, so without outer waters a reaction that neutralises charge is often too favourable by many powers of ten.", "structures": "The learned potential OrbMol-v2, with a cheap continuum and corrections from DFT, searched the number of bound waters, the donors, the protons' places, the shape and the conformation. The lowest forms were then relaxed in B3LYP-D4 by PySCF, in C-PCM water with SMD's radii, with def2-SVP on H to F, def2-TZVP on heavier atoms (less the main groups' f functions), and diffuse functions on N, chalcogens and halogens. They were ranked by their free energy in ωB97M-V, the main method, less 8 kJ/mol for each bound water, which is our estimate of its gain from outer waters. The lowest was given outer waters, as were any close second and any likely form with one or two more bound waters, which may last only among outer ones. The lowest of those was then taken, by that method and the potential's vibrations, or by DFT's own where those were in doubt. It's used in every method. The model with no outer waters uses the form from which that cluster was begun, which needn't be its own lowest. Except under its clusters, a species is described below as it is with no outer waters.", "outer_waters": "The learned potential searched about 250 arrangements of the outer waters on that form, and B3LYP-D4 relaxed the whole of the likeliest cluster in which the solute keeps its protons and ligands. Its vibrations are from one-sided differences of DFT's forces, less the potential's estimate of their anharmonic error. A solute X has the chemical potential of X(H₂O)₁₂, less that of (H₂O)₁₂ at a twelfth of the liquid's concentration. One minimum so stands for the liquid's many arrangements. Bound waters may come off as it relaxes, which leaves more than 12 outer ones, and those further ones are subtracted at water's own chemical potential. The solute's conformation isn't searched again among the waters, so it may keep an inner hydrogen bond that they would really open. A free ligand, or an ion with only water's ligands, usually has the mean of two or three independent searches. Any CCSD(T) value with outer waters is ωB97M-V's, plus what CCSD(T) changes in the reaction without them, in which each proton is for this counted as H₃O⁺ less H₂O. There is none if a species has another form among the waters.", "free_energies": "All methods share the terms for nuclear motion: a rigid rotor with B3LYP-D4's unscaled harmonic vibrations, from differences of its forces, with Grimme's free-rotor entropy for modes under about 100 cm⁻¹. Small imaginary wavenumbers, which waters' nearly free turns often give, count as real. The terms include the spin's multiplicity and the symmetry number, which for a complex and its clusters is that of its donors on the nearest ideal polyhedron, halved if it's chiral and its ligand isn't. A linear complex has the whole molecule's, if that is larger. Other forms, conformers and orbital degeneracy aren't counted. Solutes are at 1 mol/L, and water is the pure liquid.", "energies": "Final energies are single points by PySCF, in the def2-TZVPD basis with density fitting, in SMD's continuum of water at 25 °C, with SMD18's radii for Br and I and at least 2 Å for each metal. Elements past Kr have def2's scalar-relativistic core potentials, and there is no other relativity, no spin–orbit coupling and no counterpoise correction. The second continuum is C-PCM, with 1.2 times the van der Waals radii (1.32 Å for H, and at least 2.4 Å for metals) and no surface tensions. The values in a vacuum are on the same structures. There most ions with two or more negative charges don't bind their last electrons, which only the basis holds in. Open shells are unrestricted. Several fillings of the centre's open shell were tried where its levels lie close.", "water": "With outer waters, a water molecule's chemical potential is the step from (H₂O)₁₂ to (H₂O)₁₃, by the means of about 16 searches of each. Without them, it's that of one molecule in the continuum, at 55.34 mol/L.", "properties": "Charges, spins and Wiberg's bond orders are of ωB97M-V's orbitals in SMD, in intrinsic atomic orbitals that are built on the free atoms' Hartree–Fock orbitals. The frontier levels are that calculation's too, where the lowest empty one is often a diffuse state, and the dipole is about the centre of mass.", "tests": "Of 464 species that were searched again with twice the starts, 13 came out over 14 kJ/mol lower with outer waters, which is 2.5 powers of ten in a constant, and 13 as much higher. The largest fall was 25 kJ/mol. Of 925 searches of outer waters on ions that had several, 1 ended over 25 kJ/mol above their middle one, or the lower of two. Such a stray is left out, but wouldn't be noticed in a complex with a ligand, which nearly always has only one. In 189 reactions with no outer waters, ωB97M-V/def2-QZVPPD was 2.9 kJ/mol from the main method on average (4.2% of their free energies' mean size). In 189 reactions with no outer waters, ωB97M-V by Psi4 was 0.9 kJ/mol from the main method on average (1.3% of their free energies' mean size).", "runs": "The runs below include those on rival forms, whose warnings needn't apply to the forms that are used."}, "results": [{"model": "with 12 outer waters", "equation": "[Cu(H₂O)₆]²⁺ + C₂H₂N₃⁻ ⇌ [Cu(C₂H₂N₃)(H₂O)₅]⁺ + H₂O", "known_error": "Against 553 binding constants that were measured, or follow from measured constants, ωB97M-V's values with 12 outer waters were 2.5 powers of ten off on average (50% of their mean size), with a mean error of +1.8. The other methods' average misses were: PBE0-D3(BJ) 3.3, r²SCAN-D4 2.9, CCSD(T) 2.5 (on 131). Between like-charged cases that differ only in the ion or the ligand, the 2741 changes were off by 67% of their measured mean size, and 92% of the 1754 of a power of ten or more had the right sign. Within one oxidation state, the 2708 changes were off by 67% of their measured mean size, and 92% of the 1736 of a power of ten or more had the right sign. The check of ωB97M-V, whose marks were 2 powers of ten, 50% and 85%, was missed. For the 270 with a ligand that we class, like this one, as binding by one donor, the mean error was +0.3, with a standard deviation of 1.9. For the 137 with this case's charges, the mean error was +1.3, with a standard deviation of 2.0. For the 59 with this ion, the mean error was +2.8, with a standard deviation of 2.0. Too few have this ligand to give an error for those.", "scatter": "Independent searches of one solute's outer waters scatter by about 6 kJ/mol, which here is a standard deviation of about 1.3 in the value.", "log₁₀ K of binding": {"ωB97M-V": 8.3, "PBE0-D3(BJ)": 9.2, "r²SCAN-D4": 9.0}, "agreement": "The 3 methods agree in sign, and span 0.9, or 11% of ωB97M-V's value. They share the structures and the model of the water, whose errors aren't in that spread."}, {"model": "with no outer waters", "equation": "[Cu(H₂O)₆]²⁺ + C₂H₂N₃⁻ ⇌ [Cu(C₂H₂N₃)(H₂O)₅]⁺ + H₂O", "known_error": "Against 553 binding constants that were measured, or follow from measured constants, ωB97M-V's values with no outer waters were 9.3 powers of ten off on average (185% of their mean size), with a mean error of +9.3. The other methods' average misses were: PBE0-D3(BJ) 10.0, r²SCAN-D4 10.1, LC-ωPBE-D3(BJ) 10.4, CCSD(T) 9.1 (on 188). Between like-charged cases that differ only in the ion or the ligand, the 2741 changes were off by 121% of their measured mean size, and 93% of the 1754 of a power of ten or more had the right sign. Within one oxidation state, the 2708 changes were off by 120% of their measured mean size, and 93% of the 1736 of a power of ten or more had the right sign. The check of ωB97M-V, whose marks were 2 powers of ten, 50% and 85%, was missed. For the 270 with a ligand that we class, like this one, as binding by one donor, the mean error was +6.9, with a standard deviation of 5.1. For the 137 with this case's charges, the mean error was +7.7, with a standard deviation of 4.2. For the 59 with this ion, the mean error was +9.6, with a standard deviation of 5.4. Too few have this ligand to give an error for those.", "log₁₀ K of binding": {"ωB97M-V": 12.8, "PBE0-D3(BJ)": 14.1, "r²SCAN-D4": 14.6, "LC-ωPBE-D3(BJ)": 14.8}, "agreement": "The 4 methods agree in sign, and span 2.0, or 16% of ωB97M-V's value. They share the structures and the model of the water, whose errors aren't in that spread.", "in_another_continuum": {"ωB97M-V in C-PCM": 15.9}}], "free_energy's_parts_kJ_per_mol": {"ωB97M-V energy in a vacuum": -881.5, "ωB97M-V SMD solvation": 791.9, "B3LYP-D4 nuclear motion, with spin and symmetry": 16.7, "total with no outer waters": -72.9, "ωB97M-V change to the model with outer waters": 25.7, "total with 12 outer waters": -47.1}, "species": [{"species": "[Cu(H₂O)₆]²⁺", "spin": "doublet", "spins_tried": ["doublet"], "ωB97M-V_⟨S²⟩": 0.751, "coordination_number": 6, "shape": "octahedral", "bonds_to_the_centre": [{"donor": "H₂O", "B3LYP-D4_lengths_Å": [2.022, 2.025, 2.027, 2.028, 2.302, 2.309], "ωB97M-V_bond_orders": [0.18, 0.18, 0.18, 0.18, 0.07, 0.07]}], "ωB97M-V_charges_e": {"Cu": 1.49, "H₂O, on average": 0.09}, "ωB97M-V_spin_on_the_centre": 0.81, "most_positive_proton": {"on": "O", "ωB97M-V_charge_e": 0.442, "B3LYP-D4_bond_length_Å": 0.973}, "ωB97M-V_levels_eV": {"highest filled": -11.1, "lowest empty": -1.126}, "ωB97M-V_dipole_D": 3.8, "ωB97M-V_SMD_solvation_energy_kJ_per_mol": -919.8, "B3LYP-D4_zero_point_energy_kJ_per_mol": 385.2, "B3LYP-D4_symmetric_stretch_of_the_bonds_to_the_centre_cm⁻¹": 373, "symmetry_number": 24, "searched": {"relaxations by the learned potential": 264, "constitutions ranked by DFT": 8, "forms that DFT began to relax": 6}, "other_forms": [{"form": "[Cu(H₂O)₅]²⁺", "spin": "doublet", "shape": "square pyramidal", "donors": {"H₂O": 5}, "free_energy_above_it_with_no_outer_waters_kJ_per_mol": {"ωB97M-V": 5.5, "PBE0-D3(BJ)": 2.9, "r²SCAN-D4": 5.8, "LC-ωPBE-D3(BJ)": -0.2}}, {"form": "[Cu(H₂O)₄]²⁺", "spin": "doublet", "shape": "square planar", "donors": {"H₂O": 4}, "free_energy_above_it_with_no_outer_waters_kJ_per_mol": {"ωB97M-V": 33.1, "PBE0-D3(BJ)": 29.0, "r²SCAN-D4": 35.6, "LC-ωPBE-D3(BJ)": 23.6}}], "its_clusters_with_outer_waters": [{"hydrogen_bonds_given_to_the_outer_waters": 12, "hydrogen_bonds_taken_from_them": 5, "ωB97M-V_charge_on_them_e": 0.58, "B3LYP-D4_bonds_to_the_centre_Å": {"H₂O": [2.018, 2.023, 2.03, 2.035, 2.403, 2.435]}, "ωB97M-V_chemical_potential_less_that_with_no_outer_waters_kJ_per_mol": -25.5}, {"hydrogen_bonds_given_to_the_outer_waters": 12, "hydrogen_bonds_taken_from_them": 4, "ωB97M-V_charge_on_them_e": 0.6, "B3LYP-D4_bonds_to_the_centre_Å": {"H₂O": [1.963, 1.994, 2.066, 2.082, 2.33, 2.508]}, "ωB97M-V_chemical_potential_less_that_with_no_outer_waters_kJ_per_mol": -27.8}, {"hydrogen_bonds_given_to_the_outer_waters": 12, "hydrogen_bonds_taken_from_them": 4, "ωB97M-V_charge_on_them_e": 0.62, "B3LYP-D4_bonds_to_the_centre_Å": {"H₂O": [2.004, 2.019, 2.022, 2.033, 2.425, 2.428]}, "ωB97M-V_chemical_potential_less_that_with_no_outer_waters_kJ_per_mol": -25.9}]}, {"species": "C₂H₂N₃⁻", "spin": "singlet", "ωB97M-V_most_negative_donor's_charge_e": -0.59, "ωB97M-V_levels_eV": {"highest filled": -8.718, "lowest empty": 1.542}, "ωB97M-V_dipole_D": 2.23, "ωB97M-V_SMD_solvation_energy_kJ_per_mol": -270.0, "B3LYP-D4_zero_point_energy_kJ_per_mol": 122.0, "symmetry_number": 2, "searched": {"relaxations by the learned potential": 132, "constitutions ranked by DFT": 1, "forms that DFT began to relax": 1}, "its_clusters_with_outer_waters": [{"hydrogen_bonds_given_to_the_outer_waters": 0, "hydrogen_bonds_taken_from_them": 5, "ωB97M-V_charge_on_them_e": -0.41, "ωB97M-V_chemical_potential_less_that_with_no_outer_waters_kJ_per_mol": -3.3}, {"hydrogen_bonds_given_to_the_outer_waters": 0, "hydrogen_bonds_taken_from_them": 5, "ωB97M-V_charge_on_them_e": -0.39, "ωB97M-V_chemical_potential_less_that_with_no_outer_waters_kJ_per_mol": -5.6}, {"hydrogen_bonds_given_to_the_outer_waters": 0, "hydrogen_bonds_taken_from_them": 5, "ωB97M-V_charge_on_them_e": -0.4, "ωB97M-V_chemical_potential_less_that_with_no_outer_waters_kJ_per_mol": -9.1}]}, {"species": "[Cu(C₂H₂N₃)(H₂O)₅]⁺", "spin": "doublet", "spins_tried": ["doublet"], "ωB97M-V_⟨S²⟩": 0.752, "coordination_number": 6, "shape": "octahedral", "opposite_each_other": ["H₂O and H₂O", "H₂O and H₂O", "H₂O and ring N (like atom 1) of C₂H₂N₃"], "bonds_to_the_centre": [{"donor": "ring N (like atom 1) of C₂H₂N₃", "B3LYP-D4_lengths_Å": [1.948], "ωB97M-V_bond_orders": [0.31]}, {"donor": "H₂O", "B3LYP-D4_lengths_Å": [2.024, 2.094, 2.095, 2.342, 2.352], "ωB97M-V_bond_orders": [0.17, 0.14, 0.16, 0.07, 0.07]}], "ωB97M-V_charges_e": {"Cu": 1.42, "C₂H₂N₃": -0.71, "H₂O, on average": 0.06}, "ωB97M-V_spin_on_the_centre": 0.77, "most_positive_proton": {"on": "O", "ωB97M-V_charge_e": 0.44, "B3LYP-D4_bond_length_Å": 0.972}, "ωB97M-V_levels_eV": {"highest filled": -9.614, "lowest empty": -0.676}, "ωB97M-V_dipole_D": 16.45, "ωB97M-V_SMD_solvation_energy_kJ_per_mol": -367.1, "B3LYP-D4_zero_point_energy_kJ_per_mol": 448.7, "symmetry_number": 4, "searched": {"relaxations by the learned potential": 528, "constitutions ranked by DFT": 75, "forms that DFT began to relax": 12}, "other_forms": [{"form": "[Cu(C₂H₂N₃)(H₂O)₄]⁺", "spin": "doublet", "shape": "square pyramidal", "donors": {"ring N (like atom 1) of C₂H₂N₃": 1, "H₂O": 4}, "free_energy_above_it_with_no_outer_waters_kJ_per_mol": {"ωB97M-V": 1.8, "PBE0-D3(BJ)": -1.5, "r²SCAN-D4": 1.3, "LC-ωPBE-D3(BJ)": -4.0}}, {"form": "[Cu(C₂H₃N₃)(OH)(H₂O)₂]⁺", "spin": "doublet", "shape": "square planar", "donors": {"ring N (like atom 1) of C₂H₃N₃": 1, "H₂O": 2, "OH": 1}, "the_ligands'_movable_protons_are_on": {"ring N (like atom 3)": 1}, "free_energy_above_it_with_no_outer_waters_kJ_per_mol": {"ωB97M-V": 7.3, "PBE0-D3(BJ)": 2.4, "r²SCAN-D4": 3.8, "LC-ωPBE-D3(BJ)": -7.9}}], "B3LYP-D4_harmonic_wavenumbers_cm⁻¹": "77i 47 50 62 69 77 89 92 101 116 119 130 138 162 182 199 208 227 255 296 306 330 337 376 391 402 404 472 511 586 598 661 668 697 891 897 934 992 1033 1107 1195 1217 1321 1345 1432 1528 1573 1574 1577 1580 1584 3192 3244 3264 3735 3742 3762 3765 3785 3807 3818 3841 3842", "B3LYP-D4_atoms_Å": "Cu 0.000 0.000 0.000; C 1.990 3.142 -1.431; N 2.930 2.265 -1.858; C 2.437 1.085 -1.454; N 1.270 1.231 -0.817; N 0.976 2.559 -0.800; H 2.045 4.221 -1.580; H 2.908 0.116 -1.611; O 1.058 0.089 2.099; O 1.182 -1.681 -0.404; O -1.084 -0.383 -2.040; O -1.392 -1.214 0.828; O -1.206 1.668 0.388; H 0.449 0.106 2.854; H 1.579 0.903 2.187; H 0.667 -2.410 -0.787; H 1.575 -2.044 0.408; H -1.003 0.394 -2.616; H -2.040 -0.511 -1.935; H -2.137 -0.728 1.221; H -1.045 -1.777 1.541; H -0.582 2.365 0.039; H -1.302 1.844 1.339", "its_clusters_with_outer_waters": [{"hydrogen_bonds_given_to_the_outer_waters": 8, "hydrogen_bonds_taken_from_them": 5, "ωB97M-V_charge_on_them_e": 0.26, "B3LYP-D4_bonds_to_the_centre_Å": {"ring N (like atom 1) of C₂H₂N₃": [1.97], "H₂O": [1.998, 2.053, 2.073, 2.416, 2.474]}, "ωB97M-V_chemical_potential_less_that_with_no_outer_waters_kJ_per_mol": -15.7}], "the_first_cluster's_B3LYP-D4_atoms_Å": "Cu 0.000 0.000 0.000; C 2.070 3.140 -1.437; N 2.626 2.237 -2.277; C 2.101 1.072 -1.859; N 1.280 1.250 -0.826; N 1.252 2.584 -0.549; H 2.270 4.211 -1.468; H 2.300 0.100 -2.305; O 0.946 0.208 2.214; O 1.241 -1.586 -0.397; O -1.125 -0.258 -2.188; O -1.419 -1.273 0.597; O -1.204 1.651 0.349; H 0.272 0.114 2.923; H 1.266 1.137 2.289; H 0.804 -2.192 -1.047; H 1.399 -2.087 0.444; H -0.900 0.526 -2.748; H -2.078 -0.183 -2.027; H -2.340 -0.913 0.647; H -1.264 -1.778 1.437; H -0.596 2.414 0.294; H -1.658 1.669 1.231; O -3.641 1.747 -1.087; H -3.582 1.710 -2.071; H -2.718 1.823 -0.768; O 1.045 1.811 -5.779; H 1.956 2.098 -5.507; H 0.796 2.402 -6.505; O 3.519 2.488 -4.839; H 3.277 2.454 -3.865; H 3.777 3.406 -5.008; O -1.072 -0.159 4.097; H -1.018 0.114 5.024; H -1.753 0.417 3.669; O 1.701 2.872 2.208; H 1.478 2.935 1.247; H 1.038 3.417 2.658; O -2.723 1.347 2.564; H -3.256 2.081 2.904; H -3.337 0.779 2.037; O -3.389 1.799 -3.847; H -2.407 1.885 -3.891; H -3.584 0.952 -4.278; O -0.077 -2.763 -2.447; H -0.755 -3.423 -2.236; H -0.557 -1.900 -2.487; O 1.710 -2.455 2.128; H 0.828 -2.732 2.453; H 1.693 -1.485 2.284; O -0.979 -2.589 2.916; H -1.083 -1.808 3.513; H -1.624 -3.250 3.211; O -0.645 1.983 -3.676; H -0.017 1.946 -4.448; H -0.337 2.713 -3.118; O -3.922 -0.226 0.705; H -3.985 0.413 -0.054; H -4.718 -0.778 0.683"}], "run_times": ["a search by a learned potential (OrbMol-v2, with a cheap continuum), with single points by B3LYP-D4 in C-PCM water in PySCF, 4 runs (3 to 23 atoms): 18 to 647 s each on 8 vCPUs (AMD EPYC).", "relaxation of the likeliest forms by B3LYP-D4 in C-PCM water, in PySCF, 4 runs (17 to 23 atoms): 186 to 1,220 s each on 8 vCPUs (AMD EPYC, Intel Xeon).", "a search by a learned potential (OrbMol-v2, with a cheap continuum), with single points and forces by B3LYP-D4 in C-PCM water in PySCF, 3 runs (19 to 23 atoms): 230 to 965 s each on 8 vCPUs (AMD EPYC).", "relaxation of the likeliest forms by B3LYP-D4 in C-PCM water, in PySCF, 2 runs (3 to 7 atoms): 17 to 32 s each on 4 vCPUs (AMD EPYC).", "vibrations by B3LYP-D4 in C-PCM water, in PySCF, 2 runs (3 to 7 atoms): 5 to 80 s each on 4 vCPUs (AMD EPYC).", "def2-TZVPD single points in PySCF, in four functionals in SMD water, and in ωB97M-V also in C-PCM and a vacuum, 13 runs (3 to 23 atoms): 11 to 1,342 s each on 4 vCPUs (AMD EPYC, Intel Xeon).", "vibrations by B3LYP-D4 in C-PCM water, in PySCF, 6 runs (13 to 23 atoms): 98 to 1,310 s each on 16 vCPUs (AMD EPYC, Intel Xeon).", "a search of outer waters by a learned potential (OrbMol-v2, with a cheap continuum), 7 runs (43 to 59 atoms): 676 to 1,561 s each on 32 vCPUs (AMD EPYC).", "relaxation with outer waters by B3LYP-D4 in C-PCM water, in PySCF, 6 runs (43 to 55 atoms): 467 to 1,263 s each on 16 vCPUs (AMD EPYC, Intel Xeon).", "vibrations with outer waters by B3LYP-D4 in C-PCM water, in PySCF, 16 runs (43 to 59 atoms): 1,155 to 2,742 s each on 32 vCPUs (AMD EPYC, Intel Xeon).", "def2-TZVPD single points in PySCF, in three functionals in SMD water, 6 runs (43 to 55 atoms): 516 to 1,498 s each on 16 vCPUs (AMD EPYC).", "relaxation with outer waters by B3LYP-D4 in C-PCM water, in PySCF (59 atoms): 939 s on 32 vCPUs (AMD EPYC).", "def2-TZVPD single points in PySCF, in three functionals in SMD water (59 atoms): 1,374 s on 32 vCPUs (Intel Xeon)."]}